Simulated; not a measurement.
{"formula": "Pu4PCl5", "space_group": "C2/m", "property": "magnetic ground state among collinear orders", "method": {"name": "r²SCAN+rVV10", "program": "dft", "known_error": "On compounds of Ce, Yb and the actinides in our tests, it told rightly whether a magnet has a net moment or is an antiferromagnet in 29 of 41, and gave moments to 30 of 43 that have no magnetic order."}, "notes": ["The moments are spins alone, and a site's is that within a sphere whose radius is about 0.4 of its atom's shortest bond.", "A label such as Pu1 counts that element's sites, in the structure's order.", "The values with spin–orbit coupling rest on a further run, with no atom moved and the spins started along c. All the others leave it out. A small change in an actinide's spin doesn't show that the coupling matters little.", "A partly filled 5f shell has several states in r²SCAN, and a calculation can end in one that is up to 0.1 eV per atom above the lowest, with another gap and another ranking of the magnetic orders.", "The moments on plutonium are the spins alone, without the orbital moment, which opposes the spin and is usually as large or larger. The real moments on plutonium, and their order, may be quite different, or they may vanish. With five 5f electrons plutonium's real moment is about 1 μB at most, and with six it is zero, so a larger spin here doesn't mean a larger real moment.", "The fillings of the 5f orbitals in these states weren't compared, so some of the difference between them may not be a coupling of the spins.", "r²SCAN puts the filled 5f levels of plutonium too high and the empty ones too low, so the real gap may be much wider than r²SCAN's, as it was by 1.5 to 2 eV in our tests of three dioxides."], "caution": "Some of these results are doubtful; see the notes after them.", "values": {"magnetic_order": "antiferromagnetic", "kind_of_order_is_decided_in_this_method": true, "net_moment_μB_per_formula_unit": 0.0, "site_moments_μB": {"Pu1": [5.06, -5.06], "Pu2": [4.89, -4.89]}, "with_spin_orbit": {"sizes_of_spin_moments_μB": {"Pu": {"from": 4.67, "to": 4.86}}}, "without_it_on_the_same_k_points": {"sizes_of_spin_moments_μB": {"Pu": {"from": 4.89, "to": 5.06}}}, "list_of_orders": [{"order": "the ground state's order (spins opposed in none of the Pu1–Pu1 pairs at 3.69 Å, none of the Pu1–Pu2 pairs at 3.77 Å, all of the Pu2–Pu2 pairs at 3.97 Å, none at 4.31 Å, all of the Pu1–Pu2 pairs at 5.67 Å and none of the Pu2–Pu2 pairs at 5.74 Å)", "energy_meV_per_magnetic_atom": -48}, {"order": "spins opposed in none of the Pu1–Pu1 pairs at 3.69 Å, none of the Pu1–Pu2 pairs at 3.77 Å, all of the Pu2–Pu2 pairs at 3.97 Å, all at 4.31 Å, all of the Pu1–Pu2 pairs at 5.67 Å and all of the Pu2–Pu2 pairs at 5.74 Å", "energy_meV_per_magnetic_atom": -42}, {"order": "spins opposed in none of the Pu1–Pu1 pairs at 3.69 Å, none of the Pu1–Pu2 pairs at 3.77 Å, none of the Pu2–Pu2 pairs at 3.97 Å, all at 4.31 Å, none of the Pu1–Pu2 pairs at 5.67 Å and all of the Pu2–Pu2 pairs at 5.74 Å", "energy_meV_per_magnetic_atom": -8.9}, {"order": "parallel spins", "energy_meV_per_magnetic_atom": 0}]}, "structure": {"cell": {"a": 16.861, "b": 3.787, "c": 8.262, "beta": 100.39}, "sites": [["Pu", "4i", 0.1681, 0, 0.0683], ["Pu", "4i", 0.4909, 0, 0.757], ["P", "2a", 0, 0, 0], ["Cl", "2c", 0, 0, 0.5], ["Cl", "4i", 0.3243, 0, 0.6723], ["Cl", "4i", 0.3395, 0, 0.1976]], "relaxed_in": "r²SCAN+rVV10", "starting_structure": "a calculated one from the Alexandria database"}, "ground_state": {"method": "r²SCAN+rVV10", "program": "dft", "energy_above_hull_meV_per_atom": 40}, "notes_on_the_results": {"notes": ["By their coarse meshes of k-points, the list's energies can be several meV off.", "Spins are parallel out to 3.79 Å, and opposed in all of the Pu2–Pu2 pairs at 3.97 Å and in all of the Pu1–Pu2 pairs at 4.04 Å. The pairs that Cl bridges at over 140° are Pu–Cl–Pu at 5.67 Å (166°), all opposed; and Pu–Cl–Pu at 5.74 Å (180°), all parallel.", "This is the lowest state found from 34 collinear starts. The list's distances and energies, per Pu, are from rougher runs with fewer k-points, on one structure close to the final one. With the two compared states relaxed and with the full k-points, this state lies 30 meV per Pu below parallel spins. The list leaves out further states, from +10.4 up."]}}